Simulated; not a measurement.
{"formula": "LiYbO2", "space_group": "I4_1/amd", "property": "a calculation that gave no result", "of": {"calculation": "the electrons' response", "settings": {"functional": "hse06"}}, "method": {"name": "the electrons' response in HSE06, for the crystal as relaxed in r²SCAN", "program": "dft"}, "notes": ["The remaining notes are on the crystal's structure and ground state.", "A real form can lie above another if it is made at high pressure or temperature. DFT can also misrank two forms, as r²SCAN puts rutile above anatase, and hcp Co above bcc.", "r²SCAN binds trivalent Yb too weakly, by about 0.6 eV for each Yb atom beyond its usual error, and divalent YbCl₂ by 0.4, in our tests against measurement. It also puts Yb's filled 4f levels too high, which narrows the gap of a compound of divalent Yb or closes it.", "The ground state's two gaps alone don't show whether spin–orbit coupling has inverted the bands.", "Beside the open 4f shell of trivalent Ce, Eu or Yb, the gap in r²SCAN usually opens at the 4f levels, and was 4 to 8 times too narrow in our tests on five oxides.", "With spin–orbit coupling a gap in r²SCAN is usually too narrow, unless the bands are inverted, so it needn't be nearer the real one than the gap without.", "r²SCAN can choose the wrong magnetic order, or give one to a crystal that really has none."], "caution": "The crystal's structure or ground state is in some doubt; see the notes after the results.", "structure": {"origin_choice": 2, "cell": {"a": 4.371, "c": 10.03}, "sites": [["Li", "4a", 0, 0.75, 0.125], ["Yb", "4b", 0, 0.25, 0.375], ["O", "8e", 0, 0.25, 0.1498]], "relaxed_in": "r²SCAN", "starting_structure": "a calculated one from the Materials Project"}, "ground_state": {"method": "r²SCAN", "program": "dft", "energy_above_hull_meV_per_atom": 14, "magnetic_order": "ferromagnetic", "kind_of_order_is_decided_in_this_method": false}, "notes_on_the_results": {"notes": ["The hybrid's run starts from a semilocal one with whole bands filled, and that did not reach self-consistency, as can happen where it has no gap.", "The remaining notes are on the crystal's structure and ground state.", "The crystal lies 14 meV per atom above another structure of this formula, one built by analogy with a form of LiDyO₂, in space group Pnma.", "The magnetic order is undecided, since no other order was obtained on this structure.", "A distortion to a lower symmetry strains the crystal by up to 0.3% and shifts atoms by up to 0.06 Å, which is averaged out in the structure that is given."]}, "run_times": {"this_calculation": ["HSE06 single point (8 atoms, 75 k-points, spin-polarised): 2.8 min on 16 vCPUs (Intel Xeon).", "HSE06 DFPT permittivity and Born charges with their ground state, with its SCF unconverged, 2 runs (8 atoms, 75 k-points, spin-polarised): 32 to 77 s each on 16 vCPUs (Intel Xeon).", "Together these used 74 vCPU-minutes."]}}